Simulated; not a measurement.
{"guest": "Hf", "face": "CsCl-type RuSi(110)", "about": "Hf in place of Ru, from the face inwards. That bears on whether it gathers at the face of a growing film of RuSi, or is buried in it. The face was cut from the crystal with a = 2.93 Å, with Ru and Si outermost.", "method": "Plane-wave PAW DFT in VASP 6.6.1, with its usual datasets at 450 eV. rev-vdW-DF2 made the structures, from the proposals of the learned potential PET-MAD. RPBE, BEEF-vdW and r²SCAN+rVV10 are single points on those, with all lengths scaled to each one's own lattice. The face is an ideal one, in a small cell with no other defect, and energies are electronic unless they say otherwise. The slab is Ru36Si36, 10.4 Å thick with its lowest 24 atoms held, in a cell of 0.73 nm² by 23.9 Å. Its k-mesh is 3×3 for structures and 4×4 shifted for energies, which are extrapolated from a Gaussian smearing of 0.2 eV, and have a dipole correction. The slab's runs have no spin, and each state was tested for a magnet from one start in rev-vdW-DF2. Against rev-vdW-DF2's, lengths are +0.6% in RPBE, +0.3% in BEEF-vdW, -0.6% in r²SCAN+rVV10. The guest is counted from solid Hf, and the atom that it replaces from solid Ru, which needn't be in equilibrium with this compound.", "search": "One Ru atom was replaced in each of 3 of its planes. At each site, PET-MAD relaxed 32 starts up to 1.5 Å off the site, and DFT the lowest one or two that stayed within 2.4 Å of it and left the other atoms on theirs. Any structure in which whole planes of the film had slid was set aside, even if lower, since these values are for the unfaulted film. The guest may be lower between the atoms, on top of the face, or where a neighbour has filled the site, none of which is sought here, and nor is any barrier.", "known_errors": ["Our check against measurements, mostly quoted ones, had only lone atoms in pure metals, with no halogen and only two on a lattice site. It added the interstitials' zero-point energies. For the deepest H's energy against the enthalpy of solution in the bulk, in 14 cases (H), rev-vdW-DF2 was off by a mean 0.11 eV (24% of their mean size), and by 21% in the changes between them, which met our mark. The first figure is 42% in RPBE, 52% in BEEF-vdW and 23% in r²SCAN+rVV10. For the face's state against the deepest, beside the enthalpy of segregation, in 15 cases (C, S, Si and H), rev-vdW-DF2 was off by a mean 0.29 eV (23% of their mean size), and by 56% in the changes between them, which missed our mark. The first figure is 25% in RPBE, 25% in BEEF-vdW and 30% in r²SCAN+rVV10. Those on a lattice site were off by 0.70 eV (50%) and 0.75 eV (79%), against measurements that we had marked beforehand as weak.", "In random samples, the differences between a case's states and tops moved by a mean 0.01 eV (1% of their mean size) and at most 0.10 eV, in 174 cases, with two more k-points each way in rev-vdW-DF2. Lone atoms' formation energies then moved by a mean 0.01 eV (1% of their mean size) and at most 0.14 eV, in 171 cases. The Bader charges' grid wasn't tested.", "Our DFT code, a second code with its own datasets, differed on the energies between states and tops by a mean 0.02 eV (1% of their mean size) and at most 0.14 eV, in 122 cases, and in r²SCAN+rVV10 by a mean 0.02 eV (1% of their mean size) and at most 0.15 eV, in 122 cases. It didn't repeat the formation energies.", "On lattice sites, a larger slab moved those differences in rev-vdW-DF2 by a mean 0.11 eV (13% of their mean size) and at most 0.53 eV, in 18 cases, and the formation energies by a mean 0.09 eV (5% of their mean size) and at most 0.59 eV, in 20 cases.", "Between the atoms, a larger slab moved those differences in rev-vdW-DF2 by a mean 0.08 eV (4% of their mean size) and at most 0.37 eV, in 9 cases, and the formation energies by a mean 0.05 eV (4% of their mean size) and at most 0.20 eV, in 9 cases.", "With three times the starts, on the same potential, 1 of 119 states and 1 of 15 tops were new or over 0.05 eV lower."], "sites": [{"site_under_the_outermost_atoms_Å": 0.2, "the_guest_lies": "in the site", "formation_energy_eV": {"rev-vdW-DF2": -0.22, "RPBE": -0.08, "BEEF-vdW": -0.01, "r²SCAN+rVV10": -0.16, "range": "0.21 eV, 179% of their mean size", "signs": "too near zero to tell"}, "energy_over_that_at_4.2_Å_eV": {"rev-vdW-DF2": -1.79, "RPBE": -1.76, "BEEF-vdW": -1.71, "r²SCAN+rVV10": -2.17, "range": "0.46 eV, 25% of their mean size", "signs": "agree"}, "in_rev-vdW-DF2": {"move_off_the_site_Å": 0.32, "height_over_the_clean_face's_outermost_atoms_Å": 0.15, "nearest_neighbours_Å": {"Si": [2.73, 2.74, 2.75, 2.75, 2.79, 2.79], "Ru": [2.92, 2.92, 3.06, 3.06]}, "bader_charge_e": 1.36, "largest_move_of_a_film_atom_Å": 0.33, "it_and_its_neighbours_Å": "Hf 0.00 0.00 0.15; Si -1.45 -2.32 0.21; Si 1.45 2.32 0.21; Si -0.50 1.43 -2.15; Si 0.50 -1.43 -2.15; Si -2.66 0.84 0.03; Si 2.66 -0.83 0.02; Ru -1.02 2.72 -0.16; Ru 1.02 -2.72 -0.16; Ru -1.85 -0.63 -2.20; Ru 1.85 0.63 -2.20"}}, {"site_under_the_outermost_atoms_Å": 2.2, "the_guest_lies": "in the site", "formation_energy_eV": {"rev-vdW-DF2": 0.8, "RPBE": 0.95, "BEEF-vdW": 0.99, "r²SCAN+rVV10": 1.1, "range": "0.30 eV, 31% of their mean size", "signs": "agree"}, "energy_over_that_at_4.2_Å_eV": {"rev-vdW-DF2": -0.78, "RPBE": -0.72, "BEEF-vdW": -0.72, "r²SCAN+rVV10": -0.92, "range": "0.20 eV, 25% of their mean size", "signs": "agree"}, "in_rev-vdW-DF2": {"move_off_the_site_Å": 0.35, "height_over_the_clean_face's_outermost_atoms_Å": -1.86, "nearest_neighbours_Å": {"Ru": [2.58, 2.58, 2.92, 2.92, 3.09, 3.09], "Si": [2.68, 2.68, 2.71, 2.71, 2.82, 2.82, 2.84, 2.84]}, "bader_charge_e": 1.36, "largest_move_of_a_film_atom_Å": 0.48, "it_and_its_neighbours_Å": "Hf 0.00 0.00 -1.86; Ru -1.86 -0.65 -0.18; Ru 1.86 0.64 -0.18; Si 1.51 2.20 -2.12; Si -1.51 -2.20 -2.12; Si -2.58 0.76 -2.11; Si 2.58 -0.76 -2.11; Si -0.50 1.40 -4.25; Si 0.50 -1.40 -4.25; Si -0.63 1.63 0.39; Si 0.63 -1.63 0.39; Ru 0.99 -2.72 -2.19; Ru -0.99 2.72 -2.19; Ru 1.90 0.68 -4.20; Ru -1.91 -0.68 -4.20"}}, {"site_under_the_outermost_atoms_Å": 4.2, "the_guest_lies": "in the site", "formation_energy_eV": {"rev-vdW-DF2": 1.58, "RPBE": 1.68, "BEEF-vdW": 1.7, "r²SCAN+rVV10": 2.02, "range": "0.44 eV, 25% of their mean size", "signs": "agree"}, "in_rev-vdW-DF2": {"move_off_the_site_Å": 0.14, "height_over_the_clean_face's_outermost_atoms_Å": -4.1, "nearest_neighbours_Å": {"Si": [2.67, 2.67, 2.68, 2.68, 2.7, 2.7, 2.73, 2.73], "Ru": [2.77, 2.77, 2.92, 2.92, 2.98, 2.98]}, "bader_charge_e": 1.33, "largest_move_of_a_film_atom_Å": 0.23, "it_and_its_neighbours_Å": "Hf 0.00 0.00 -4.10; Si 1.51 2.19 -4.19; Si -1.51 -2.19 -4.19; Si -2.58 0.74 -4.19; Si 2.58 -0.74 -4.19; Si -0.52 1.46 -1.89; Si 0.52 -1.46 -1.89; Si 0.51 -1.44 -6.37; Si -0.51 1.44 -6.37; Ru 1.90 0.67 -2.20; Ru -1.90 -0.67 -2.20; Ru -0.98 2.74 -4.22; Ru 0.98 -2.75 -4.22; Ru -1.93 -0.68 -6.27; Ru 1.93 0.68 -6.27"}}], "run_times": ["rev-vdW-DF2 single points on a crystal at several volumes in VASP, 3 runs (2 atoms): 280 to 370 s each on 16 vCPUs (AMD EPYC, Intel Xeon).", "RPBE single points on a crystal at several volumes in VASP, 3 runs (2 atoms): 31 to 45 s each on 16 vCPUs (AMD EPYC).", "BEEF-vdW single points on a crystal at several volumes in VASP, 3 runs (2 atoms): 384 to 448 s each on 16 vCPUs (AMD EPYC).", "r²SCAN+rVV10 single points on a crystal at several volumes in VASP, 3 runs (2 atoms): 89 to 334 s each on 16 vCPUs (AMD EPYC, Intel Xeon).", "a search with the learned potential PET-MAD, 4 runs (72 atoms): 31 to 60 s each on 16 vCPUs (AMD EPYC, Intel Xeon).", "rev-vdW-DF2 relaxation of a slab in VASP, with the learned potential PET-MAD choosing the steps, 5 runs (72 atoms): 660 to 1,929 s each on 16 vCPUs (AMD EPYC, Intel Xeon).", "rev-vdW-DF2 single point on a slab in VASP, with Bader's charges by critic2, 4 runs (72 atoms): 529 to 693 s each on 16 vCPUs (AMD EPYC, Intel Xeon).", "RPBE, BEEF-vdW and r²SCAN+rVV10 single points on a slab in VASP, 4 runs (72 atoms): 1,856 to 4,326 s each on 16 vCPUs (AMD EPYC, Intel Xeon).", "rev-vdW-DF2 test for spin in VASP, 4 runs (72 atoms): 1,480 to 4,713 s each on 16 vCPUs (AMD EPYC, Intel Xeon)."]}